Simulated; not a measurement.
{"formula": "BaZn2Si2O7", "space_group": "Cmcm", "property": "pair of antisites", "of": {"defect": "Si and Zn on each other's sites", "charge": 0}, "method": {"name": "r²SCAN supercell, relaxed in a fixed cell", "program": "dft", "known_error": "It wasn't checked against measurement; in our tests larger cells changed it by up to 0.52 eV, and may change it by more where the two atoms aren't neighbours or leave their sites."}, "notes": ["Two nearby atoms of unlike elements, from among Ba, Si and Zn, were exchanged in a supercell of 72 atoms that repeats every 10.1 Å, and all atoms were relaxed in the fixed cell.", "Only the neutral defect was calculated, though in a crystal with a gap a charged one may cost less.", "The remaining notes are on the crystal's structure and ground state.", "The gap in r²SCAN is typically 20 to 30% too narrow, by our tests."], "structure": {"cell": {"a": 12.96, "b": 7.838, "c": 6.625}, "sites": [["Ba", "4c", 0, 0.2335, 0.25], ["Zn", "8e", 0.2747, 0, 0], ["Si", "8g", 0.1187, 0.7962, 0.25], ["O", "4c", 0, 0.881, 0.25], ["O", "8g", 0.1929, 0.9663, 0.25], ["O", "16h", 0.1317, 0.3104, 0.5445]], "relaxed_in": "r²SCAN", "starting_structure": "a calculated one from the Materials Project"}, "values": {"energy_to_exchange_two_nearby_atoms_eV": 2.53}, "ground_state": {"method": "r²SCAN", "program": "dft", "energy_above_hull_meV_per_atom": 0, "magnetic_order": "none"}, "notes_on_the_results": {"notes": ["The cheapest pair is Si–Zn (3.06 Å), whose exchange takes 2.53 eV.", "The mean distance to the atoms that were nearest to each site goes from 1.63 to 1.94 Å with Zn on Si's site (4 O, which end at 1.84 to 2.05 Å) and from 1.96 to 1.64 Å with Si on Zn's site (4 O). The distances that shorten by 0.4 Å or more, to under 3.6 Å, are 1 O–Zn from 3.07 to 2.11 Å, 1 Zn–Zn from 3.97 to 3.45 Å, 1 O–Si from 3.56 to 3.11 Å, 3 O–O from 3.20 to 2.65 Å, 1 O–O from 3.35 to 2.73 Å, 1 O–O from 3.24 to 2.73 Å and 2 more, which may include new bonds. One O atom moves by 0.6 Å.", "The crystal's gap in r²SCAN is 4.02 eV, and the swap leaves 6.0 electrons in it, about 0.7 eV above the valence band. Further filled levels lie up to about 0.3 eV above the valence band.", "A learned potential (PET-OMat) gave DFT its first guesses, and found no other low minimum by pushing the atoms around this pair, leaving aside any in which it goes back. Also relaxed: Si–Zn (3.17 Å), 0.06 eV higher; Ba–Zn (3.95 Å), 0.88 eV higher. Further pairs were relaxed only with that potential, which puts Ba–Zn (4.33 Å), Ba–Si (3.66 Å) and Ba–Si (3.76 Å) higher, though it can misrank them.", "The remaining notes are on the crystal's structure and ground state.", "The crystal's relaxation began in space group Cmc2_1 with 24 atoms in the primitive cell, and ended within 0.03 Å of the higher symmetry of space group Cmcm."]}, "run_times": {"this_property": ["The learned potential PET-OMat, relaxations of a supercell with an antisite pair (72 atoms, 6 defect positions): 2.7 min on 16 vCPUs (AMD EPYC).", "r²SCAN relaxation in a fixed cell, 4 runs (72 atoms, 9 k-points): from 33 s (5 steps) to 44 s (7 steps) on 16 vCPUs (AMD EPYC), summing to 2.6 min.", "r²SCAN single point, 8 runs (72 atoms): from 26 s to 40 s (both of those: 9 k-points, spin-polarised) on 16 vCPUs (AMD EPYC), summing to 4.4 min.", "r²SCAN single point, 2 runs (24 atoms): 13 s (3×3×3 k-mesh) and 24 s (54 k-points) on 4 vCPUs (AMD EPYC).", "Together these used 2.6 vCPU-hours.", "Its runs, timed or not, include those on the perfect crystal."]}}